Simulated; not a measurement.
{"formula": "Er3Co11B4", "space_group": "P6/mmm", "property": "magnetic ground state among collinear orders", "method": {"name": "r²SCAN", "program": "our DFT code", "known_error": "On metals of V to Ni other than oxides and halides in our tests, it told rightly whether a magnet has a net moment or is an antiferromagnet in 82 of 96, made strong magnets' net moments 14% too large on average, and gave moments to 13 of 22 that have no magnetic order. Its competing phases and elements may have used one too. Put on one zero, their energies agreed within 0.13 meV per atom in nine of ten, but about one magnetic run in fifty ended in another state."}, "notes": ["The moments are spins alone, and a site's is that within a sphere whose radius is about 0.4 of its atom's shortest bond.", "A label such as Er1 counts that element's sites, in the structure's order.", "Moments that are too large can reverse the polarisation's sign, as they do in iron.", "Er is calculated as trivalent, with its 4f electrons held in the core, so their moment and levels are left out. Its PAW file is pslibrary's, regenerated with an added f projector that was set by agreement with VASP.", "r²SCAN puts the magnetic metals Cr, Fe and Co too low in energy beside many of their compounds, so one that has been made can seem unstable, most of all where that element is among its competing phases.", "In our tests r²SCAN made most magnetic metals' net moments too large, a few by over half. A weak moment can be several times too large, and even a large one may not be real."], "caution": "Some of these results are doubtful; see the notes after them.", "structure": {"cell": {"a": 4.995, "c": 9.657}, "sites": [["Er", "1a", 0, 0, 0], ["Er", "2e", 0, 0, 0.3444], ["Co", "2c", "1/3", "2/3", 0], ["Co", "3g", 0.5, 0, 0.5], ["Co", "6i", 0.5, 0, 0.1995], ["B", "4h", "1/3", "2/3", 0.3519]], "relaxed_in": "r²SCAN", "starting_structure": "a calculated one from the Materials Project"}, "values": {"magnetic_order_without_4f_moments": "ferromagnetic", "kind_of_order_is_decided_in_this_method": false, "net_moment_without_4f_moments_μB_per_formula_unit": 10.44, "magnetisation_without_4f_moments_T": 0.58, "site_moments_without_4f_moments_μB": {"Er1": -0.21, "Er2": -0.12, "Co1": 1.95, "Co2": 0.11, "Co3": 1.34, "B": -0.03}, "list_of_orders": [{"order": "parallel spins with another filling of the orbitals", "energy_meV_per_magnetic_atom": -6.9}, {"order": "parallel spins", "energy_meV_per_magnetic_atom": 0}, {"order": "spins opposed in none of the Co1–Co3 pairs at 2.41 Å, none of the Co3–Co3 pairs at 2.50 Å and all at 5.82 Å", "energy_meV_per_magnetic_atom": 2.8}, {"order": "spins opposed in all of the Co1–Co3 pairs at 2.41 Å, none of the Co3–Co3 pairs at 2.50 Å and none at 5.82 Å (1.1 μB on Co)", "energy_meV_per_magnetic_atom": 212}]}, "ground_state": {"method": "r²SCAN", "program": "our DFT code", "energy_above_hull_meV_per_atom": 31}, "notes_on_the_results": {"notes": ["By their coarse meshes of k-points, the list's energies can be several meV off.", "The polarisation is averaged over about 0.1 eV, and is negative since it favours the minority spin.", "The magnetic order is undecided, since the lowest states are too close to rank with confidence. One of them has opposed spins and no net moment, and the values are for another.", "This is the lowest state found from 28 collinear starts. The list's distances and energies, per magnetic atom, are from rougher runs with fewer k-points, on the structure relaxed from parallel spins. With the two compared states relaxed and with the full k-points, the best other state lies 1.8 meV per magnetic atom higher. The list leaves out further states, from +63 up. The atoms that count as magnetic here are 8/11 of the Co."]}}